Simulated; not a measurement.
{"step": "WO(C2H5)Cl3* → WO(C2H4)Cl3* + H*", "face": "W(110)", "about": "Part of a network of reactions for the thermal atomic layer deposition of W on itself. The slab was cut from the crystal at rev-vdW-DF2's lattice (a = 3.172 Å), and is 6.7 Å thick, with its lowest 50% of atoms held. In rev-vdW-DF2's tests of this slab with Cl, CO and an adatom, a finer k-mesh than the energies' moved an energy of adsorption by up to 0.04 eV (2.1%), a wider cell (where the site was the same) by 0.010 eV (0.5%), and more held layers by 0.02 eV (0.8%), where the percentages are of those energies' mean size.", "method": "Plane-wave PAW DFT in our DFT code. rev-vdW-DF2 made the structures and vibrations, from starts that learned potentials proposed, and r²SCAN+rVV10, optB88-vdW and RPBE are single points on those structures. optB88-vdW is close kin to rev-vdW-DF2, so their agreement shows little, and RPBE has no dispersion, so it binds large fragments too weakly. A star marks what is adsorbed. Each fragment is alone in its cell on a clean face, where a film that grows is crowded and rough. Energies are electronic, with no zero-point energy unless they say so. The slab is W64, with its lowest 32 atoms held, in a cell of 1.14 nm² by 25 Å, with a dipole correction. Its k-mesh is 3×3 for structures and 3×3 for energies, which are extrapolated from a Gaussian smearing of 0.2 eV. Each energy had a search for lower electronic states. rev-vdW-DF2's also tested for a magnet, and the other methods have spin only where it found one. Wavenumbers are with the slab held still, so by the reduced mass the stretch of a bond to one of its atoms is too low, by up to about half where that atom is much the lighter. Reactants and products are each at their lowest found, and apart, from runs that aren't among those timed here. Atoms count as bonded within 1.22 times the sum of their covalent radii plus 0.1 Å, and hollows of different stacking aren't told apart.", "search": "The learned potential PET-MAD began 36 scans and 80 guesses with the bonds half made, and refined the lowest, which it also tried at 24 other places. Another learned potential climbed from 32 copies of the lowest tops. DFT tried 2 of the lowest paths, and a lower one may exist. Moves between sites and conformers are taken to be faster than the step. One calculator jumped between all these structures, which is the likely cause of any warning on its trajectory's energy.", "known_errors": ["Against 15 barriers of small molecules on Ru, Rh, Ir and NiAl, derived from measurements (three are those of functionals that match molecular beams, one of them RPBE), the mean absolute error was 0.41 eV (46% of the mean size) in rev-vdW-DF2, 0.50 (55%) in r²SCAN+rVV10, 0.35 (39%) in optB88-vdW and 0.16 (18%) in RPBE. On average rev-vdW-DF2 put the 7 from the gas 0.56 eV (77%) too low, the 5 splittings on the surface 0.29 eV (31%) too low and the 3 recombinations 0.28 eV (22%) too high. In rev-vdW-DF2, 29 differences between them of over 0.2 eV (0.87 on average) were 58% off, and 86% had the right sign. So rev-vdW-DF2 missed our pass mark (0.2 eV and 25%, with differences under 50% off and 85% right in sign). RPBE met it. Trends between faces are barely tested. No measured case had a halogen, a precursor or a large ligand, or was on Mo or a silicide.", "In all 26 whole reactions that were checked against tabulated enthalpies (of metal halides, carbonyls and RuO₄), all four methods put the way from the gaseous precursor to the film too far uphill, by a mean 1.6 to 1.9 eV a molecule (47% to 57% of the mean size). Their spread doesn't show this error, and how it's shared among the steps is unknown.", "A random 162 steps were searched again on PET-MAD alone, about three times as hard and from another seed. In rev-vdW-DF2 its top was over 0.1 eV lower (about 14% of a typical barrier) in 24, and that much higher in 11. Only 10 of the lower ones were converged saddles that lead to the products, and those were at most 0.5 eV lower.", "As a test of the program alone, VASP made r²SCAN+rVV10 single points on the same structures for 1099 steps of smaller fragments without spin. Its barriers differed from our DFT code's by a mean 0.004 eV (0.6% of their mean size), and by at most 0.03."], "outcome": "The top is a saddle that was converged on DFT's forces, with a negative curvature along its mode. DFT relaxations from its two sides gave the structures before and after it. Those could stop at 0.05 eV/Å, so either may be a shelf and no true minimum.", "top_above_the_reactants_eV": {"rev-vdW-DF2": 0.68, "r²SCAN+rVV10": 0.73, "optB88-vdW": 0.71, "RPBE": 0.93, "range": "0.25 eV, 33% of their mean size (0.05 eV without RPBE)"}, "reaction_energy_eV": {"rev-vdW-DF2": -0.84, "r²SCAN+rVV10": -1.02, "optB88-vdW": -0.71, "RPBE": -0.7, "range": "0.32 eV, 39% of their mean size (0.31 eV without RPBE)", "signs": "agree"}, "rates": {"about": "By transition-state theory, at kT/h over the highest in free energy of the top and the two sides, with no tunnelling, diffusion or count of equivalent paths. Where two fragments meet, a constant is per site, and is to be multiplied by both coverages. The adsorbate's atoms vibrate harmonically on a rigid slab, with imaginary modes and those under 50 cm⁻¹ raised to that, which understates the entropy of what is loosely bound.", "°C": [200, 300, 400], "forward": {"rev-vdW-DF2_zero_point_change_to_the_top_eV": -0.09, "rev-vdW-DF2_prefactor_over_the_top_at_300_°C_per_s": "2.1e+11", "log10_rate_constant_per_s": {"rev-vdW-DF2": [5.1, 6.2, 6.9], "r²SCAN+rVV10": [4.5, 5.7, 6.5], "optB88-vdW": [4.8, 5.9, 6.7], "RPBE": [2.3, 3.9, 5.0], "range": [2.8, 2.3, 1.9], "range_without_RPBE": [0.6, 0.5, 0.4]}}, "backward": {"rev-vdW-DF2_zero_point_change_to_the_top_eV": 0.03, "rev-vdW-DF2_prefactor_over_the_top_at_300_°C_per_s": "3.8e+12", "log10_rate_constant_per_s": {"rev-vdW-DF2": [-4.0, -1.0, 1.0], "r²SCAN+rVV10": [-6.5, -3.1, -0.7], "optB88-vdW": [-2.9, -0.2, 1.7], "RPBE": [-5.2, -2.1, 0.1], "range": [3.6, 2.9, 2.4], "range_without_RPBE": [3.6, 2.9, 2.4]}}}, "in_rev-vdW-DF2": {"apart": {"WO(C2H5)Cl3*": "W to 4 W; C to 1 W; H to 1 W; Cl to 2 W (×2); O to 3 W", "WO(C2H4)Cl3*": "W to 4 W; C to 1 W; C to 3 W; H to 1 W; Cl to 1 W (×2); O to 3 W", "H*": "H to 3 W"}, "along_the_path": {"before": {"eV_against_the_top_on_the_structures_mesh": -0.67, "parting_C5–H7_Å": 1.11, "bonded": "W to 4 W; Cl to 1 W (×3); O to 3 W"}, "top": {"eV_against_the_top_on_the_structures_mesh": 0.0, "parting_C5–H7_Å": 1.57, "bonded": "W to 4 W; C to 1 W; H to 2 W; Cl to 1 W (×3); O to 3 W"}, "after": {"eV_against_the_top_on_the_structures_mesh": -0.68, "parting_C5–H7_Å": 2.5, "bonded": "W to 4 W; C to 1 W; H to 3 W; Cl to 1 W (×3); O to 3 W"}}, "at_the_top": {"bonds_to_the_slab_Å": {"W1–W(s)": [2.58, 2.87, 2.94, 3.12], "C5–W(s)": [2.45], "H7–W(s)": [1.83, 2.11], "Cl9–W(s)": [2.47], "Cl10–W(s)": [2.49], "Cl11–W(s)": [2.6], "O12–W(s)": [2.07, 2.08, 2.22]}, "own_bonds_Å": {"W1–C2": 2.2, "C2–C5": 1.51, "W1–Cl9": 2.51, "W1–Cl10": 2.46, "W1–Cl11": 2.48, "W1–O12": 2.14}, "bader_charge_e": -2.22, "bader_charges_e": {"W1": 1.19, "C2": -0.28, "C5": -0.21, "Cl9": -0.55, "Cl10": -0.55, "Cl11": -0.55, "O12": -1.14}, "work_function_eV": {"clean": 5.02, "with_it": 4.61}, "d_band_centre_of_the_bonded_atoms_when_clean_eV": 0.0, "largest_move_of_a_slab_atom_Å": 0.18, "wavenumbers_cm-1": "1003i 60 81 109 126 140 153 170 194 209 228 234 244 261 274 294 328 388 407 452 468 515 647 762 930 979 1029 1114 1189 1358 1381 1661 2775 2924 2933 2979", "structure_Å": "W1 0.00 0.00 2.15; C2 -1.68 -1.18 2.95; H3 -1.33 -2.23 2.93; H4 -1.57 -0.80 4.00; C5 -3.13 -1.10 2.53; H6 -3.77 -1.77 3.13; H7 -3.24 -2.23 1.45; H8 -3.55 -0.09 2.60; Cl9 1.32 2.11 2.50; Cl10 -1.73 1.69 2.60; Cl11 2.25 -0.85 2.76; O12 0.30 -1.94 1.30; W(s) -0.90 -0.94 -0.08; W(s) -1.71 1.62 0.11; W(s) 1.96 -0.97 0.18; W(s) 1.06 1.67 0.08; W(s) -3.58 -1.02 0.13; W(s) -2.64 -3.60 -0.05; W(s) 0.12 -3.57 0.04"}}, "run_times": ["a search for a fragment's poses with the learned potential PET-MAD (76 atoms): 425 s on 16 vCPUs (AMD EPYC).", "a search for a step's saddles with the learned potential PET-MAD (76 atoms): 2,569 s on 16 vCPUs (AMD EPYC).", "rev-vdW-DF2 search for a saddle and its ends in our DFT code, with the learned potential PET-MAD choosing the steps (76 atoms): 1,363 s on 16 vCPUs (AMD EPYC).", "rev-vdW-DF2 relaxation of a slab in our DFT code (64 atoms): 78 s on 16 vCPUs (Intel Xeon).", "rev-vdW-DF2 single point on a slab in our DFT code, with a search for lower electronic states, 3 runs (64 to 76 atoms): 122 to 612 s each on 16 vCPUs (AMD EPYC, Intel Xeon).", "r²SCAN+rVV10 single point on a slab in our DFT code, with a search for lower electronic states, 2 runs (64 to 76 atoms): 151 to 173 s each on 16 vCPUs (AMD EPYC).", "optB88-vdW single point on a slab in our DFT code, with a search for lower electronic states, 2 runs (64 to 76 atoms): 45 to 102 s each on 16 vCPUs (AMD EPYC, Intel Xeon).", "RPBE single point on a slab in our DFT code, with a search for lower electronic states, 2 runs (64 to 76 atoms): 29 to 47 s each on 16 vCPUs (AMD EPYC).", "searches for saddles and their ends with a learned potential, and not DFT (76 atoms): 15 s on one shared H100.", "rev-vdW-DF2 force constants of an adsorbate by finite differences in our DFT code, 2 runs (76 atoms): 1,318 to 1,446 s each on 16 vCPUs (AMD EPYC, Intel Xeon)."]}